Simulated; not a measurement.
{"formula": "Ba5Mg3", "space_group": "P4/mmm", "property": "orbital make-up of the electronic states", "method": {"name": "r²SCAN, with Löwdin's projections of the states", "program": "our DFT code", "known_error": "In our tests on 61 crystals, our DFT code and VASP agreed within 0.05 eV on a centre and 1 point on a share nine times in ten, but another choice of orbitals often changes a share by 10 to 60% of itself, and typically moves a centre by 0.1 eV, or by 0.3 for an early metal's d and 0.7 for a metal's p."}, "notes": ["Our DFT code projects the states on free atoms' orbitals, made orthogonal by Löwdin's method, and our own script averages over energy, so counts and shares are approximate."], "caution": "Some of these results are doubtful; see the notes after them.", "structure": {"cell": {"a": 4.388, "c": 20.253}, "sites": [["Ba", "1a", 0, 0, 0], ["Ba", "2g", 0, 0, 0.2146], ["Ba", "2h", 0.5, 0.5, 0.3943], ["Mg", "1b", 0, 0, 0.5], ["Mg", "2h", 0.5, 0.5, 0.1079]], "relaxed_in": "r²SCAN", "starting_structure": "a calculated one from the Alexandria database"}, "values": {"filled_shells": null, "shares_at_the_fermi_level_percent": null}, "ground_state": {"method": "r²SCAN", "program": "our DFT code", "energy_above_hull_meV_per_atom": 8, "magnetic_order": "ferromagnetic", "kind_of_order_is_decided_in_this_method": false}, "notes_on_the_results": {"notes": ["A run for this analysis departs from the ground state's: a moment differs by 0.29 μB. So one of the two isn't converged, or they are in different states. For that reason its figures, which follow, don't count as the crystal's values. Filled states per atom, of the shells that this analysis covers, with their centre, and in brackets their mean energies around the 10% and the 90% mark: Ba 5p, 6.0 electrons at −14.49 eV (−14.67 to −14.26). Energies are from the Fermi level, and states are counted down to −17 eV. A shell may have gaps between its marks, and a little weight in a distant band can pull either one far out.", "A run for this analysis departs from the ground state's: a moment differs by 0.29 μB. So one of the two isn't converged, or they are in different states. For that reason its figures, which follow, don't count as the crystal's values. States at the Fermi level, per eV and per atom of each element: Ba 5d 1.010. So the states there are 71% Ba 5d and 29% in other orbitals. The d shell of Ba is wide enough to take in part of its neighbours' states, so its share can be too high. All the states, of both spins, per eV and atom: 0.886 at the Fermi level. Below it they average 1.263 over 0.3 eV and 0.805 over 1.5 eV, and above it 0.904 and 1.172. Within 1.5 eV of the Fermi level, and averaged over about 0.1 eV, that density is highest (1.98) at +1.20 eV, and stays above half of that from +1.02 to +1.38 eV. It is lowest (0.19) at the lower end of that range.", "The remaining notes are on the crystal's structure and ground state.", "The magnetic order is undecided, since a rougher run with opposed spins, which are slight within the atomic spheres, ended near or below parallel spins and wasn't followed up. DFT often gives a metal weak moments that the real one lacks, so this one's may not be real."]}, "run_times": {"this_property": ["Our DFT code, r²SCAN single point with density of states, 8 runs (8 atoms, 900-point k-mesh for the density of states, spin-polarised): from 48 s (192 k-points) to 2.5 min (432 k-points) on 16 vCPUs (AMD EPYC), summing to 12 min.", "Of these, the runs added for the analysis of the shells (methods run: r²SCAN) used 91 vCPU-minutes.", "Of these, the runs added for the analysis of the Fermi level (methods run: r²SCAN) used 96 vCPU-minutes.", "A calculation may also rest on runs that weren't added for it."]}}